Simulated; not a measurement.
{"step": "SiH3CH3* → SiH2CH3* + H*", "covered_by": "PF3*, 3 in the cell, or 2.6 a nm²", "face": "NiSi(111)", "about": "Part of a network of reactions for the thermal atomic layer deposition of NiSi on itself. The slab was cut from the crystal at rev-vdW-DF2's lattice (a = 5.156, b = 3.364, c = 5.600 Å), and is 8.2 Å thick, with its lowest 57% of atoms held and Ni and Si outermost. In rev-vdW-DF2 it had the lowest surface energy, by only 1 to 3%, of 39 endings of 9 low-index faces that aren't polar, each in its smallest cell, at chemical potentials midway between those of the film's equilibria with its two neighbouring solids. In rev-vdW-DF2's tests of this slab with Cl, CO and an adatom, a finer k-mesh than the energies' moved an energy of adsorption by up to 0.01 eV (0.8%), a wider cell (where the site was the same) by 0.009 eV (0.7%), and more held layers by 0.03 eV (2.3%), where the percentages are of those energies' mean size.", "method": "Plane-wave PAW DFT in our DFT code. rev-vdW-DF2 made the structures and vibrations, from starts that learned potentials proposed, and r²SCAN+rVV10, optB88-vdW and RPBE are single points on those structures. optB88-vdW is close kin to rev-vdW-DF2, so their agreement shows little. RPBE has no dispersion, so it binds large fragments too weakly, to the slab and to each other. A star marks what is adsorbed. Energies are electronic, with no zero-point energy unless they say so. PET-MAD ran with D3 dispersion. The slab is Ni42Si48, with its lowest 51 atoms held, in a cell of 1.16 nm² by 25 Å, with a dipole correction. Its k-mesh is 2×2 shifted for structures and 3×3 shifted for energies, which are extrapolated from a Gaussian smearing of 0.2 eV. Each energy had a search for lower electronic states. rev-vdW-DF2's also tested for a magnet, and the other methods have spin only where it found one. In a bond or a structure the slab's atoms are marked (s) and the layer's (l), and z is from the slab's highest atom under the layer alone. Atoms count as bonded within 1.22 times the sum of their covalent radii plus 0.1 Å, and hollows of different stacking aren't told apart. Wavenumbers are with the slab held still, so by the reduced mass the stretch of a bond to one of its atoms is too low, by up to about half where that atom is much the lighter. The layer is held still too, so the stretch of a heavy atom's bond to one of its light atoms can be several times too low. The layer's copies are spectators, and whatever the equation names is added to them. Every structure has that same count, which stay whole on the slab but are arranged anew, and its energy is taken against the layer alone, as its own search arranged it, which needn't be the lowest way. What is added can squeeze the spectators into the rest of a small cell, which can cost more than on a wide face at this coverage. Only a metal atom that is added, bare or in a complex, may bond to spectators, and not if one of its ligands is their like. Any other bond to one counts as another species, and so as another step. Whether such a layer would form, or last at a process's temperature, isn't tested here. Each reactant and product is at its lowest found, in a cell of its own with the whole layer. But SiH3CH3* was sought by landing the free molecule, so a lower form may lie behind a barrier. A path may pass through such a form, and the values still count from the given one.", "the_layer_alone_in_rev-vdW-DF2": {"copies_by_their_bonds": {"P to 1 Ni": 3}}, "search": "The learned potential PET-MAD began 18 scans and 40 guesses with the bonds half made, tried tops in 128 further arrangements of the spectators, and refined the lowest. DFT tried 3 of its lowest paths, and a lower one may exist. Moves between sites, of the spectators too, are taken to be faster than the step.", "known_errors": ["Against 15 barriers of small molecules on Ru, Rh, Ir and NiAl, derived from measurements (three are those of functionals that match molecular beams, one of them RPBE), the mean absolute error was 0.41 eV (46% of the mean size) in rev-vdW-DF2, 0.50 (55%) in r²SCAN+rVV10, 0.35 (39%) in optB88-vdW and 0.16 (18%) in RPBE. On average rev-vdW-DF2 put the 7 from the gas 0.56 eV (77%) too low, the 5 splittings on the surface 0.29 eV (31%) too low and the 3 recombinations 0.28 eV (22%) too high. In rev-vdW-DF2, 29 differences between them of over 0.2 eV (0.87 on average) were 58% off, and 86% had the right sign. So rev-vdW-DF2 missed our pass mark (0.2 eV and 25%, with differences under 50% off and 85% right in sign). RPBE met it. Trends between faces are barely tested. No measured case had a halogen, a precursor or a large ligand, or was on Mo or a silicide.", "That check is of clean faces. Among spectators only two values were checked, water's binding among O on Ru and CO's barrier to burning among O on Rh (with 0.44 of a layer, against the measured 0.5), and the mean absolute error was 0.18 eV (20% of the mean size) in rev-vdW-DF2, 0.33 (37%) in r²SCAN+rVV10, 0.18 (21%) in optB88-vdW and 0.27 (30%) in RPBE. These are too few for a pass.", "A lower arrangement may exist. A fragment that is no step's reactant has seldom had such a start.", "Of 161 random states and tops on covered faces, a search twice as long from another seed found one lower by over 0.1 eV for 29 (18%), by 1.12 eV at most, and only a higher one for 25. It found one for 1 of the 2 that had none.", "In 14 random cases with no spin in the narrower cells, VASP's r²SCAN+rVV10 gave the saddles' heights over their two ends within 0.008 eV of this program's on average (1.0% of their mean size), and 0.04 eV at worst."], "outcome": "The top is a saddle that was converged on DFT's forces, with a negative curvature along its mode. DFT relaxations from its two sides gave the structures before and after it. Those could stop at 0.05 eV/Å, so either may be a shelf and no true minimum.", "top_above_the_reactants_eV": {"covered": {"rev-vdW-DF2": 0.52, "r²SCAN+rVV10": 0.33, "optB88-vdW": 0.66, "RPBE": 0.68, "range": "0.35 eV, 64% of their mean size (0.33 eV without RPBE)"}, "clean": {"rev-vdW-DF2": 0.18, "r²SCAN+rVV10": 0.12, "optB88-vdW": 0.28, "RPBE": 0.33}}, "top_above_the_free_molecule_eV": {"covered": {"rev-vdW-DF2": 0.14, "r²SCAN+rVV10": -0.1, "optB88-vdW": 0.19, "RPBE": 1.04, "range": "1.14 eV, 310% of their mean size (0.29 eV without RPBE)", "signs": "differ"}, "clean": {"rev-vdW-DF2": -0.2, "r²SCAN+rVV10": -0.3, "optB88-vdW": -0.13, "RPBE": 0.48}}, "top_above_the_products_eV": {"covered": {"rev-vdW-DF2": 1.56, "r²SCAN+rVV10": 1.56, "optB88-vdW": 1.71, "RPBE": 1.66, "range": "0.15 eV, 9% of their mean size (0.15 eV without RPBE)"}, "clean": {"rev-vdW-DF2": 1.38, "r²SCAN+rVV10": 1.51, "optB88-vdW": 1.48, "RPBE": 1.48}}, "reaction_energy_eV": {"covered": {"rev-vdW-DF2": -1.04, "r²SCAN+rVV10": -1.23, "optB88-vdW": -1.05, "RPBE": -0.98, "range": "0.25 eV, 23% of their mean size (0.19 eV without RPBE)", "signs": "agree"}, "clean": {"rev-vdW-DF2": -1.2, "r²SCAN+rVV10": -1.39, "optB88-vdW": -1.19, "RPBE": -1.16}}, "rise_of_the_top_from_the_clean_face_eV": {"rev-vdW-DF2": 0.34, "r²SCAN+rVV10": 0.2, "optB88-vdW": 0.32, "RPBE": 0.57, "range": "0.37 eV, 103% of their mean size (0.14 eV without RPBE)", "signs": "agree"}, "entrance": "PET-MAD pressed the molecule through the layer onto the slab and lifted it off in several ways, and DFT relaxed only the highest point of the lowest one or two, with the height of its centre held and springs that keep its bonds from stretching far, which can raise it. A point whose layer then moved by over 0.8 Å is passed over, so the easiest way in may be lower. It lay 3.5 Å from the slab, and at -0.01 eV against the free molecule in rev-vdW-DF2. So no clear barrier over the gas was seen, but the potential may hide one further in. The layer moved by up to 0.4 Å in that relaxation, so a point further in may lie higher.", "rates": {"about": "By transition-state theory, at kT/h over the highest in free energy of the top and the two sides, with no tunnelling, diffusion or count of equivalent paths. Where two fragments meet, a constant is per site, and is to be multiplied by both coverages. The adsorbate's atoms vibrate harmonically on a rigid slab, with imaginary modes and those under 50 cm⁻¹ raised to that, which understates the entropy of what is loosely bound. They leave out the layer's own vibrations and the entropy of its arrangements.", "°C": [200, 300, 400], "forward": {"rev-vdW-DF2_zero_point_change_to_the_top_eV": -0.07, "rev-vdW-DF2_prefactor_over_the_top_at_300_°C_per_s": "4.8e+11", "log10_rate_constant_per_s": {"rev-vdW-DF2": [6.9, 7.7, 8.3], "r²SCAN+rVV10": [8.9, 9.4, 9.8], "optB88-vdW": [5.5, 6.6, 7.3], "RPBE": [5.2, 6.3, 7.1], "range": [3.7, 3.1, 2.7], "range_without_RPBE": [3.4, 2.8, 2.5]}}, "backward": {"rev-vdW-DF2_zero_point_change_to_the_top_eV": -0.08, "rev-vdW-DF2_prefactor_over_the_top_at_300_°C_per_s": "2.1e+12", "log10_rate_constant_per_s": {"rev-vdW-DF2": [-3.5, -0.7, 1.2], "r²SCAN+rVV10": [-3.5, -0.7, 1.2], "optB88-vdW": [-5.1, -2.0, 0.2], "RPBE": [-4.5, -1.6, 0.5], "range": [1.6, 1.3, 1.0], "range_without_RPBE": [1.6, 1.3, 1.0]}}, "from_the_gas": {"about": "Of an ideal gas that is trapped at every collision, and then either leaves or takes this step, on 15 sites a nm². It assumes a free way to where the path begins, which may be a ready hole in the layer, so the real chance may be orders of magnitude lower.", "collisions_per_site_and_s_at_10_Pa": [12000.0, 11000.0, 10000.0], "log10_chance_per_collision_if_the_way_in_is_free": {"rev-vdW-DF2": [-5.1, -4.8, -4.6], "r²SCAN+rVV10": [-2.6, -2.7, -2.8], "optB88-vdW": [-5.7, -5.3, -5.0], "RPBE": [-14.8, -12.8, -11.4], "range": [12.2, 10.1, 8.6], "range_without_RPBE": [3.1, 2.6, 2.2]}}}, "in_rev-vdW-DF2": {"apart": {"SiH3CH3*": "no bond to the slab", "SiH2CH3*": "Si to 1 Si", "H*": "H to 1 Si"}, "along_the_path": {"before": {"eV_against_the_top_on_the_structures_mesh": -0.04, "parting_Si5–H6_Å": 1.7, "bonded": "Si to 1 Ni and 1 Si; H to 1 Ni; H to 1 Si"}, "top": {"eV_against_the_top_on_the_structures_mesh": 0.0, "parting_Si5–H6_Å": 1.98, "bonded": "Si to 1 Ni and 1 Si; H to 1 Ni; H to 1 Si"}, "after": {"eV_against_the_top_on_the_structures_mesh": -0.33, "parting_Si5–H6_Å": 2.94, "bonded": "Si to 1 Ni and 1 Si; H to 1 Ni and 1 Si; H to 1 Si"}}, "at_the_top": {"bonds_to_the_slab_Å": {"Si5–Ni(s)": [2.25], "Si5–Si(s)": [2.5], "H6–Ni(s)": [1.53], "H8–Si(s)": [1.69]}, "own_bonds_Å": {"C1–H2": 1.1, "C1–H3": 1.1, "C1–H4": 1.1, "C1–Si5": 1.87, "Si5–H7": 1.5, "Si5–H8": 1.72}, "bader_charge_e": -0.15, "bader_charges_e": {"C1": -0.73, "H2": 0.05, "H3": 0.03, "H4": 0.03, "Si5": 2.0, "H6": -0.21, "H7": -0.63, "H8": -0.7}, "work_function_eV": {"the_layer_alone": 5.04, "with_it": 4.4}, "wavenumbers_cm-1": "454i 87 123 171 194 203 284 424 456 645 677 700 760 862 1131 1236 1372 1401 1406 1733 2127 2954 3025 3053", "to_the_nearest_spectators_Å": ["H2–F(l) 2.51", "H2–F(l) 2.57", "H7–F(l) 3.36"], "structure_Å": "C1 0.00 0.00 3.30; H2 0.85 0.54 2.86; H3 -0.56 0.69 3.95; H4 0.39 -0.82 3.92; Si5 -1.13 -0.71 1.98; H6 0.18 -2.05 1.32; H7 -2.39 -1.20 2.61; H8 -1.78 0.79 1.47; Ni(s) -0.47 -1.59 0.02; Si(s) -1.16 0.67 -0.10; F(l) 3.18 -0.27 2.38; F(l) 1.76 2.94 2.61; F(l) -5.43 0.24 2.81"}}, "notes": ["In RPBE the reactant lies above the free molecule at this structure, so barriers and rates from that state mean little there."], "run_times": ["a search for a fragment's layers with the learned potential PET-MAD (126 atoms): 3,081 s on 16 vCPUs (AMD EPYC).", "anneals by molecular dynamics, and relaxations with a learned potential, and not DFT (102 atoms): 28 s on one shared H100.", "relaxations with a learned potential, and not DFT (102 atoms): 2 s on one shared H100.", "rev-vdW-DF2 relaxation of a slab in our DFT code, 4 runs (102 atoms): 90 to 108 s each on 16 vCPUs (AMD EPYC).", "rev-vdW-DF2 single point on a slab in our DFT code, with a search for lower electronic states, 3 runs (102 to 110 atoms): 101 to 689 s each on 16 vCPUs (AMD EPYC, Intel Xeon).", "a search for a fragment's poses with the learned potential PET-MAD (98 atoms): 425 s on 16 vCPUs (AMD EPYC).", "a search for a step's saddles with the learned potential PET-MAD, 2 runs (98 to 110 atoms): 2,293 to 3,272 s each on 16 vCPUs (AMD EPYC).", "a search for a fragment's poses among spectators with the learned potential PET-MAD (110 atoms): 924 s on 16 vCPUs (AMD EPYC).", "rev-vdW-DF2 search for a saddle and its ends in our DFT code, with the learned potential PET-MAD choosing the steps (110 atoms): 2,940 s on 16 vCPUs (AMD EPYC).", "r²SCAN+rVV10 single point on a slab in our DFT code, with a search for lower electronic states, 2 runs (102 to 110 atoms): 169 to 225 s each on 16 vCPUs (AMD EPYC).", "optB88-vdW single point on a slab in our DFT code, with a search for lower electronic states, 2 runs (102 to 110 atoms): 63 to 128 s each on 16 vCPUs (AMD EPYC, Intel Xeon).", "RPBE single point on a slab in our DFT code, with a search for lower electronic states, 2 runs (102 to 110 atoms): 44 to 51 s each on 16 vCPUs (AMD EPYC).", "rev-vdW-DF2 force constants of an adsorbate by finite differences in our DFT code, 2 runs (110 atoms): 558 to 992 s each on 16 vCPUs (Intel Xeon)."]}